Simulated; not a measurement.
{"material": "amorphous SiO₂/largely crystalline HfO₂ with an oxide layer of 75% Ga and 25% Ba", "family": "dipole layers between amorphous silica and largely crystalline hafnia", "design": {"dopant": "Ga", "codopant": "Ba", "share": 25}, "added_cations_1e14_per_cm2": {"Ba": 1.81, "Ga": 5.44}, "method": "Learned potentials made this structure. NEP89 quenched the two films, and PET-MAD relaxed them, and then, with every mass set to 25 u, melted the middle of the stack at 5000 K, held it at 3200 K for 4.5 ps, cooled it to 1400 K in 9 ps and then to 100 K, and relaxed it. r²SCAN at 500 eV (PAW, Γ point, dipole correction) then relaxed it for up to 12 steps, towards 0.12 eV/Å. Atoms tagged 0 stayed where the potentials put them, and those tagged 2 moved as one body. The undoped stacks' and crystalline oxides' values were calculated beforehand in the DFT code, with the same PAW files. A threshold shift is the vacuum step of a blank, which is the same stack with a layer of HfO₂, less this stack's.", "check_against_measurements": "This method missed its check: for six elements, differences between mean shifts were 0.32 V off, where 0.25 was allowed and predicting no change gives 0.44. That supports a large change's direction, and not its size. The other quantities are unchecked. No measured shift was compared for Ba. No measured shift was compared for Ga.", "limits": "There is no silicon channel, gate metal or fixed charge, and the layer was put at the interface by hand. The potentials have no explicit long-range electrostatics. PET-MAD's energies favour large dipoles more than r²SCAN's do, so it probably exaggerates differences between layers. The slab's free faces can set its gap. The melt's height is fixed by an assumed volume for each oxide, which the added thickness mostly repeats.", "note": "This is one small glass. Its step scatters from glass to glass by 0.6 to 1.2 V, depending on the layer, so only the mean of many is a prediction. A state's shares are as the DFT code divides it among the atoms, and another division would give other shares.", "zero_of_the_shifts": "The blank only adds HfO₂ to HfO₂, which should shift nothing, yet its vacuum step lies 0.26 ± 0.05 V from that of the stack with no layer, for an unknown cause. So the zero of these shifts is unsure by about that much, and those from the blank were mostly more negative than the measured ones.", "threshold_shift_of_all_cells_V": {"mean": -0.39, "standard_error": 0.079, "cells": 128, "mean_from_the_stack_with_no_layer": -0.126}, "r2SCAN": {"vacuum_step_hafnia_less_silica_eV": -1.325, "slab_gap_eV": 4.213, "highest_filled_state_shares": {"Si": 0.0, "O": 0.94, "Hf": 0.04, "Ga": 0.02, "Ba": 0.0}, "lowest_empty_state_shares": {"Si": 0.02, "O": 0.52, "Hf": 0.36, "Ga": 0.09, "Ba": 0.02}, "threshold_shift_V": -0.697, "largest_force_left_eV_per_angstrom": 0.064, "dopants": {"Ba": {"effective_coordination_number": 6.34, "oxygen_bond_angstrom": 2.783, "share_of_its_oxygens_on_Si": 0.43, "share_of_its_oxygens_on_Hf": 0.57}, "Ga": {"effective_coordination_number": 3.86, "oxygen_bond_angstrom": 1.847, "share_of_its_oxygens_on_Si": 0.47, "share_of_its_oxygens_on_Hf": 0.37}}, "Si_O_Si_bridges": 44, "oxygens_on_one_Si": 8, "O_O_bonds": 0}, "structure_from_the_learned_potentials": {"cell_angstrom": [10.5, 10.5, 29.0], "elements": "Si O O Si O O Si O O O O O O O O O O O Si Si O Si O O O O Si Si O O Si O O Si Si O Si O Si Si O O O O Si Si O O O O O O O Si Si O O O Si Si Si O O Si O O O Si O O O Si O Hf Hf O Hf O O O Hf O O Hf O O O O O O Hf Hf Hf O O O O Hf O Hf Hf O O Hf Hf O O Hf O Hf Hf O Hf O Hf O Hf O O O O O Hf O O Hf O O O Hf O O O O O O O O O O O Hf O Hf Ga O O O Ga Ba Ga Ga O Ga O Ba O O Ga O O O O", "tags": "1101100101110010011011110110010001000101000001111001001000110110100010101112221221122122211212112222111212211222211211112211221211212112212211121111111111111111111", "positions_angstrom": [[5.201, 9.368, 11.055], [3.106, 6.789, 9.806], [6.627, 9.704, 5.52], [9.59, 2.278, 11.962], [8.273, 7.419, 10.466], [6.718, 4.893, 7.714], [4.509, 2.993, 8.427], [5.9, 2.88, 9.231], [7.6, 8.615, 7.812], [1.094, 9.652, 13.707], [4.98, 5.643, 11.425], [6.392, 8.991, 10.04], [5.556, 5.339, 5.377], [1.045, 4.351, 6.038], [4.04, 9.884, 10.048], [8.348, 3.036, 8.378], [1.243, 9.675, 5.651], [6.331, 3.984, 12.989], [1.659, 6.584, 10.6], [0.204, 8.68, 6.428], [4.584, 8.184, 12.0], [7.364, 0.181, 12.608], [2.945, 1.108, 12.51], [1.03, 10.312, 10.449], [4.457, 6.346, 7.497], [9.061, 3.314, 13.042], [4.004, 6.656, 12.282], [7.862, 9.688, 6.597], [9.864, 2.401, 6.341], [0.894, 5.204, 10.216], [4.021, 10.445, 8.537], [7.293, 3.114, 5.929], [2.915, 6.08, 5.404], [0.843, 3.6, 9.938], [3.371, 5.82, 8.559], [4.822, 3.277, 6.848], [7.117, 3.914, 8.958], [8.549, 1.018, 11.811], [1.555, 5.878, 6.293], [6.479, 5.096, 11.804], [3.652, 4.265, 8.977], [3.831, 10.454, 5.417], [1.917, 5.953, 7.875], [3.85, 1.557, 8.626], [6.113, 4.17, 6.376], [2.112, 2.492, 12.354], [7.264, 4.656, 10.417], [9.7, 7.237, 12.796], [5.849, 0.068, 11.957], [1.891, 1.73, 6.27], [5.171, 9.845, 7.555], [2.076, 3.03, 10.838], [8.015, 0.734, 7.086], [0.844, 2.901, 6.774], [8.29, 7.576, 12.11], [9.223, 9.119, 5.919], [2.683, 10.059, 7.701], [0.941, 3.118, 8.388], [0.191, 9.196, 9.638], [7.843, 8.645, 9.445], [2.395, 0.167, 6.215], [2.364, 6.564, 12.074], [7.822, 9.087, 12.657], [8.362, 2.306, 6.907], [9.108, 9.625, 9.754], [4.749, 7.971, 5.498], [0.517, 7.113, 6.036], [4.431, 6.442, 5.882], [0.646, 7.79, 10.333], [0.293, 8.938, 8.035], [9.97, 2.983, 10.555], [5.069, 9.499, 5.956], [9.963, 0.302, 16.166], [6.193, 1.888, 19.372], [8.928, 0.223, 17.836], [3.702, 9.082, 21.803], [4.819, 7.334, 22.092], [6.184, 0.331, 23.565], [2.602, 8.677, 18.651], [3.7, 5.587, 21.804], [4.817, 0.332, 22.09], [8.073, 5.461, 17.839], [3.637, 4.097, 16.04], [7.482, 9.076, 23.193], [3.702, 2.085, 21.802], [0.144, 7.3, 20.018], [8.952, 5.58, 21.804], [6.228, 2.077, 21.606], [8.627, 0.326, 23.615], [5.331, 5.593, 17.901], [8.965, 7.363, 17.639], [2.234, 9.081, 23.197], [0.992, 5.494, 19.475], [3.378, 3.834, 23.616], [3.337, 6.914, 16.436], [4.962, 3.793, 19.879], [8.626, 3.825, 23.614], [4.816, 3.835, 22.09], [8.631, 7.328, 23.621], [7.479, 2.076, 23.191], [3.609, 0.09, 18.111], [8.749, 6.997, 15.674], [7.574, 3.661, 15.633], [2.231, 2.083, 23.192], [4.032, 7.306, 18.242], [0.935, 3.833, 23.566], [8.953, 9.076, 21.803], [0.925, 9.216, 19.558], [2.898, 5.787, 19.01], [10.071, 7.328, 22.095], [10.067, 3.828, 22.091], [0.982, 9.071, 21.613], [7.482, 5.577, 23.193], [10.153, 0.362, 19.909], [6.522, 9.049, 19.397], [3.383, 7.335, 23.623], [0.719, 2.154, 19.46], [7.695, 7.322, 19.439], [7.304, 1.69, 17.568], [4.921, 0.266, 19.909], [6.23, 9.074, 21.609], [6.19, 7.328, 23.566], [3.837, 3.999, 18.091], [9.87, 2.256, 17.969], [6.185, 3.831, 23.564], [2.231, 5.583, 23.196], [10.301, 3.936, 20.015], [0.978, 2.076, 21.608], [7.412, 3.594, 19.33], [8.32, 3.434, 17.485], [6.229, 5.578, 21.608], [1.148, 5.794, 14.885], [0.979, 5.577, 21.61], [0.332, 6.16, 17.676], [4.538, 1.989, 17.906], [3.377, 0.334, 23.615], [8.951, 2.076, 21.8], [2.65, 0.138, 16.319], [0.94, 7.328, 23.571], [0.936, 0.333, 23.566], [7.494, 0.285, 19.62], [6.639, 5.539, 19.458], [5.189, 7.312, 19.967], [10.067, 0.327, 22.091], [2.821, 5.004, 14.589], [7.711, 9.066, 17.601], [2.596, 3.505, 13.486], [0.574, 1.784, 12.551], [1.552, 6.795, 16.418], [4.332, 1.71, 14.791], [7.566, 2.943, 13.963], [0.995, 10.047, 15.502], [7.21, 6.4, 12.554], [1.449, 10.464, 12.205], [5.061, 9.086, 17.894], [6.31, 5.976, 15.31], [0.623, 8.22, 15.768], [4.11, 6.152, 13.827], [10.21, 7.136, 14.512], [10.153, 9.007, 18.111], [1.996, 3.493, 18.689], [7.059, 1.123, 13.921], [2.061, 0.597, 19.244]]}, "structure_after_r2SCAN": {"cell_angstrom": [10.5, 10.5, 29.0], "elements": "Si O O Si O O Si O O O O O O O O O O O Si Si O Si O O O O Si Si O O Si O O Si Si O Si O Si Si O O O O Si Si O O O O O O O Si Si O O O Si Si Si O O Si O O O Si O O O Si O Hf Hf O Hf O O O Hf O O Hf O O O O O O Hf Hf Hf O O O O Hf O Hf Hf O O Hf Hf O O Hf O Hf Hf O Hf O Hf O Hf O O O O O Hf O O Hf O O O Hf O O O O O O O O O O O Hf O Hf Ga O O O Ga Ba Ga Ga O Ga O Ba O O Ga O O O O", "tags": "1101100101110010011011110110010001000101000001111001001000110110100010101112221221122122211212112222111212211222211211112211221211212112212211121111111111111111111", "positions_angstrom": [[5.216, 9.263, 11.018], [3.099, 6.784, 9.806], [6.627, 9.704, 5.52], [9.671, 2.169, 11.943], [8.311, 7.284, 10.374], [6.718, 4.893, 7.714], [4.509, 2.993, 8.427], [5.897, 2.887, 9.234], [7.6, 8.615, 7.812], [1.182, 9.435, 13.464], [4.991, 5.577, 11.322], [6.366, 8.783, 10.013], [5.556, 5.339, 5.377], [1.045, 4.351, 6.038], [4.068, 9.848, 10.032], [8.348, 3.036, 8.378], [1.243, 9.675, 5.651], [6.355, 3.866, 12.884], [1.651, 6.558, 10.605], [0.204, 8.68, 6.428], [4.573, 8.112, 11.981], [7.463, 0.037, 12.533], [3.029, 0.978, 12.328], [1.03, 10.327, 10.322], [4.457, 6.346, 7.497], [9.123, 3.183, 13.037], [4.019, 6.566, 12.219], [7.862, 9.688, 6.597], [9.864, 2.401, 6.341], [0.891, 5.178, 10.214], [4.021, 10.445, 8.537], [7.293, 3.114, 5.929], [2.915, 6.08, 5.404], [0.855, 3.575, 9.934], [3.371, 5.82, 8.559], [4.822, 3.277, 6.848], [7.117, 3.914, 8.958], [8.644, 0.902, 11.767], [1.555, 5.878, 6.293], [6.472, 5.025, 11.75], [3.652, 4.265, 8.977], [3.831, 10.454, 5.417], [1.917, 5.953, 7.875], [3.85, 1.557, 8.626], [6.113, 4.17, 6.376], [2.201, 2.372, 12.247], [7.316, 4.632, 10.399], [9.734, 6.983, 12.65], [5.943, -0.061, 11.886], [1.891, 1.73, 6.27], [5.171, 9.845, 7.555], [2.116, 2.982, 10.768], [8.015, 0.734, 7.086], [0.844, 2.901, 6.774], [8.332, 7.422, 12.018], [9.223, 9.119, 5.919], [2.683, 10.059, 7.701], [0.941, 3.118, 8.388], [0.17, 9.167, 9.623], [7.841, 8.546, 9.428], [2.395, 0.167, 6.215], [2.374, 6.495, 12.063], [7.926, 8.948, 12.569], [8.362, 2.306, 6.907], [9.079, 9.546, 9.774], [4.749, 7.971, 5.498], [0.517, 7.113, 6.036], [4.431, 6.442, 5.882], [0.66, 7.784, 10.342], [0.293, 8.938, 8.035], [10.004, 2.928, 10.556], [5.069, 9.499, 5.956], [9.929, -0.041, 15.856], [6.186, 1.534, 19.106], [8.913, -0.121, 17.523], [3.687, 8.72, 21.535], [4.805, 6.971, 21.824], [6.17, -0.032, 23.296], [2.571, 8.309, 18.357], [3.686, 5.225, 21.535], [4.802, -0.03, 21.821], [8.11, 5.128, 17.69], [3.704, 3.773, 15.86], [7.468, 8.714, 22.924], [3.687, 1.722, 21.533], [0.079, 6.94, 19.727], [8.938, 5.217, 21.536], [6.214, 1.714, 21.338], [8.612, -0.036, 23.346], [5.336, 5.254, 17.685], [8.989, 7.021, 17.507], [2.22, 8.718, 22.928], [0.988, 5.114, 19.223], [3.363, 3.472, 23.348], [3.342, 6.474, 16.209], [4.952, 3.427, 19.636], [8.612, 3.463, 23.345], [4.802, 3.473, 21.821], [8.617, 6.966, 23.352], [7.465, 1.713, 22.922], [3.597, -0.271, 17.853], [8.823, 6.673, 15.529], [7.514, 3.448, 15.517], [2.217, 1.72, 22.923], [4.021, 6.946, 18.01], [0.921, 3.471, 23.297], [8.939, 8.714, 21.535], [0.912, 8.869, 19.292], [2.894, 5.432, 18.794], [10.056, 6.966, 21.827], [10.052, 3.465, 21.822], [0.968, 8.709, 21.344], [7.467, 5.215, 22.924], [10.145, 0.006, 19.654], [6.5, 8.718, 19.141], [3.369, 6.973, 23.354], [0.711, 1.786, 19.197], [7.673, 7.002, 19.242], [7.311, 1.362, 17.31], [4.917, -0.11, 19.645], [6.216, 8.712, 21.34], [6.175, 6.966, 23.298], [3.833, 3.65, 17.878], [9.886, 1.876, 17.698], [6.171, 3.469, 23.296], [2.217, 5.221, 22.927], [10.271, 3.566, 19.738], [0.964, 1.714, 21.34], [7.392, 3.235, 19.101], [8.344, 3.106, 17.3], [6.215, 5.216, 21.339], [1.169, 5.463, 14.71], [0.965, 5.214, 21.342], [0.345, 5.82, 17.445], [4.528, 1.627, 17.665], [3.363, -0.028, 23.346], [8.936, 1.713, 21.532], [2.646, -0.156, 16.082], [0.926, 6.965, 23.303], [0.921, -0.03, 23.297], [7.484, -0.059, 19.352], [6.639, 5.2, 19.229], [5.165, 6.965, 19.715], [10.053, -0.035, 21.822], [2.925, 4.821, 14.493], [7.703, 8.702, 17.358], [2.76, 3.338, 13.369], [0.666, 1.688, 12.5], [1.554, 6.507, 16.23], [4.395, 1.461, 14.631], [7.574, 2.785, 13.837], [1.012, 9.758, 15.251], [7.193, 6.324, 12.499], [1.538, 10.361, 12.047], [5.045, 8.716, 17.621], [6.366, 5.788, 15.204], [0.721, 7.93, 15.493], [4.182, 5.994, 13.726], [10.254, 6.784, 14.348], [10.172, 8.694, 17.818], [1.977, 3.15, 18.442], [7.129, 0.958, 13.848], [2.048, 0.226, 18.987]]}, "run_times": ["melt and quench of 2 cells with the learned potential PET-MAD, 64 runs (163 atoms): 2,168 to 7,586 s each on 4 vCPUs (AMD EPYC, Intel Xeon).", "r²SCAN relaxation, 128 runs (163 atoms): 116 to 710 s each on 16 vCPUs (AMD EPYC, Intel Xeon).", "HSE06 single point, 4 runs (163 atoms): 454 to 679 s each on 16 vCPUs (AMD EPYC)."]}